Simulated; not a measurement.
{"formula": "InSn2S4", "space_group": "Cmmm", "property": "Mössbauer parameters", "of": {"nucleus": "119Sn"}, "method": {"name": "r²SCAN", "program": "dft", "known_error": "In our tests its isomer shifts missed 27 measured ones by 0.12 mm/s on average, and its splittings were typically a quarter off, and too large for tin(II)."}, "notes": ["The parameters are for atoms at rest. Velocities are for the γ ray of 23.87 keV. The splitting has the sign of eQVzz, for the excited level's tabulated quadrupole moment Q of −132 mb (Stone, IAEA, INDC(NDS)-0833, 2021).", "The isomer shift is against CaSnO₃ or SnO₂, from the density at the nucleus by a straight line that is fitted to the measured shifts of 27 sites. How well it ranks similar crystals hasn't been tested.", "Spin–orbit coupling is left out, which can move the gradients at and beside In and Sn. In our tests it moved some heavy elements' by next to nothing, and Bi's in Bi₂Se₃ by over half."], "values": {"sites": {"Sn": {"isomer_shift_mm_per_s": 3.17, "quadrupole_splitting_mm_per_s": 0.4, "Vzz_1e21_V_per_m2": -4.87, "asymmetry": 0.07, "Vzz_axis": "at 17° to its shortest bond (to S)"}}}, "structure": {"cell": {"a": 8.021, "b": 10.921, "c": 3.864}, "sites": [["In", "2a", 0, 0, 0], ["Sn", "4f", 0.25, 0.25, 0.5], ["S", "4h", 0.2261, 0, 0.5], ["S", "4i", 0, 0.2465, 0]], "relaxed_in": "r²SCAN", "starting_structure": "a calculated one from the Alexandria database"}, "ground_state": {"method": "r²SCAN", "program": "dft", "energy_above_hull_meV_per_atom": 58, "magnetic_order": "none"}, "notes_on_the_results": {"notes": ["By Löwdin's projections, Sn's valence shell holds 1.68 s and 1.73 p electrons, of which the p orbital along the axis of Vzz holds 0.60 electrons, and the two across it 0.56 each on average. These counts move charge from anions to cations, so they compare only between sites with like neighbours, and to about 0.03 electron. In our tests an imbalance of under 0.2 electron followed the gradient poorly. In a few test crystals an s electron was worth about +3.6 mm/s of shift, and a p electron −0.4."]}, "run_times": {"this_property": ["r²SCAN single point with electric field gradients, 2 runs (7 atoms): 8 s (1,056 k-points) and 14 s (2,448 k-points) on 16 vCPUs (AMD EPYC).", "r²SCAN single point (7 atoms, 528 k-points): 14 s on 4 vCPUs (AMD EPYC).", "Together these used 6.8 vCPU-minutes."]}}